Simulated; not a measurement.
{"formula": "BaAg2TiSe3S", "space_group": "P1", "property": "surface energy and band edges", "of": {"face": "(-1 1 1)", "terminations": ["half a plane of Ag, with 2 Se at 1.08 Å beneath it as cut", "half a plane of Ag, with S at 0.23 Å beneath it as cut"]}, "method": {"name": "r²SCAN+rVV10 on a slab", "program": "dft"}, "notes": ["The cut leaves half of one plane on each side, and a face that ends in a whole plane can have very different values.", "The slab's two sides differ, so its energy and stress are their means, and any pair of numbers is in the order of the terminations.", "The slab is bare and stoichiometric. A learned potential (PET-OMat) chose its cut.", "The remaining notes are on the crystal's structure and ground state.", "r²SCAN+rVV10 puts Cu's and Ag's filled d levels too high, so such a compound's gap is typically 0.6 to 1.1 eV too narrow, and can close."], "caution": "Some of these results are doubtful; see the notes after them.", "values": {"mean_surface_energy_J_per_m2": null, "ionisation_energy_eV": null, "electron_affinity_eV": null}, "structure": {"cell": {"a": 6.347, "b": 6.48, "c": 6.613, "alpha": 100.71, "beta": 117.88, "gamma": 108.89}, "sites": [["Ag", "1a", 0, 0, 0], ["Ag", "1a", -0.0016, 0.2617, 0.3967], ["Ba", "1a", 0.4506, 0.6721, 0.1869], ["Ti", "1a", 0.5043, 0.1994, 0.7083], ["Se", "1a", 0.0937, 0.8531, 0.358], ["Se", "1a", 0.5107, 0.1739, 0.0706], ["Se", "1a", 0.5063, 0.5663, 0.6892], ["S", "1a", 0.8647, 0.2025, 0.7171]], "relaxed_in": "r²SCAN+rVV10", "starting_structure": "a calculated one from the Open Quantum Materials Database", "slab": {"atoms": 80, "thickness_A": 20.9, "surface_cell": {"a": 7.46, "b": 13.38, "gamma": 90.7}}}, "ground_state": {"method": "r²SCAN+rVV10", "program": "dft", "energy_above_hull_meV_per_atom": 47, "magnetic_order": "none"}, "notes_on_the_results": {"notes": ["As cut, the slab seems to have an electric field inside, from a polar cut or from charge that passes between its sides, and it wasn't relaxed. Another termination of this face needn't have one. Such a field tilts a slab's levels, and makes its energy depend on its thickness. So its figures are unreliable, and none is given as a value.", "The cut breaks 6.0 Ba–Se (3.36 to 3.44 Å), 3.0 Ag–S (2.47 to 2.67 Å), 3.0 Ag–Se (2.60 to 2.84 Å) and 2.0 Ba–S (3.47 Å) bonds per nm², besides 1.0 Ag–Ag (2.85 Å) contacts, for the two new faces together.", "The remaining notes are on the crystal's structure and ground state.", "The crystal's relaxation moved far from the starting structure."], "on_the_method": {"known_error": "None applies, since it gives no value."}}, "run_times": {"this_property": ["The learned potential PET-OMat, first guess at the structure, which DFT may not use (8 atoms): 8 s on 4 vCPUs (Intel Xeon).", "The learned potential PET-OMat, screening and relaxations of candidate slabs, 6 runs (at most 128 atoms): from 51 s (1 face) to 3.0 min (12 faces) on 16 vCPUs (Intel Xeon), summing to 7.9 min.", "r²SCAN+rVV10 single point, 33 runs: from 7 s (8 atoms, 175 k-points) to 8.6 min (96 atoms, 30 k-points, cell with vacuum) on 16 vCPUs, summing to 61 min.", "r²SCAN+rVV10 relaxation in a fixed cell, 3 runs (cell with vacuum): from 73 s (48 atoms, 9 k-points, 7 steps) to 2.3 min (64 atoms, 9 k-points, 8 steps) on 16 vCPUs (AMD EPYC), summing to 4.9 min.", "r²SCAN+rVV10 single point with band energies, 2 runs: 7 s (8 atoms, 5×5×5 k-mesh, bands at 1 k-point) and 2.6 min (64 atoms, 12 k-points, bands at 17 k-points, cell with vacuum) on 16 vCPUs (AMD EPYC).", "r²SCAN+rVV10 single point with band energies (8 atoms, 80 k-points, bands at 1 k-point): 12 s on 4 vCPUs (AMD EPYC).", "HSE06 single point with band energies (8 atoms, 80 k-points, bands at 2 k-points): 30 s on 16 vCPUs (AMD EPYC).", "Together these used 21 vCPU-hours.", "These runs were for 9 cuts of its faces together."]}}